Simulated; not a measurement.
{"material": "Al0.75Sc0.25N with Lu on 12.5% of the cation sites, stress-free", "series": ["Al0.75Sc0.25N with 6 X on cation sites, in a cell of 48 formula units, stress-free: the element X changes", "Al0.75Sc0.25N with n Lu on cation sites, in a cell of 48 formula units, stress-free: the number n changes", "Wurtzites with 6 Lu on cation sites, in a cell of 48 formula units, stress-free: the host changes"], "method": "Plane-wave PAW DFT in our DFT code, with static nuclei, in a neutral periodic cell of 48 formula units, Al30Sc12Lu6N48. Structures were searched with the learned potential PET-MAD, which also proposed the steps, and relaxed on r²SCAN+rVV10's forces at the k-point (¼, ¼, ¼). Values in r²SCAN, PBEsol and LDA are each relaxed again in that functional, on its own lattice, and HSE06's are single points on the r²SCAN+rVV10 structures. Energies, gaps and charges are taken on four k-points that include Γ, after a search for lower electronic states, which also tries spin in the main method, and in the others if the gap is narrow. A gap is between the last filled and the first empty level there, a defect's included. The smooth cutoff is centred at 570 eV, or 510 eV in HSE06. The cell's size and c/a are free, and it keeps its hexagonal or cubic shape. The cations are in one fixed quasi-random arrangement. Coordinations are Hoppe's effective ones, with their weighted bond lengths. The layered structure is the wurtzite's own cell, relaxed with each column's mean buckling held at zero, so it needn't be a minimum. Rock salt and zinc blende have a quasi-random arrangement of their own. Two cells' levels are lined up by the mean electrostatic potential at their N atoms. There is no vibrational, surface or interface energy.", "known_errors": ["The checks against measurements give mean differences, for r²SCAN+rVV10 unless another method is named. Our marks were set beforehand. A value's is in brackets, and changes between compositions or stresses have to be within 50% of their size, with 80% going the right way.", "The lattice constant a, against AlScN and GaScN films: 0.8% off on 13 values (mark 1%); the changes are 31% off; 9 of 9 go the right way. This met our marks.", "The ratio c/a, against AlScN, AlBN, GaScN and ZnMgO films: 0.9% off on 20 values (mark 1.5%); the changes are 33% off; 12 of 12 go the right way. This met our marks.", "The HSE06 gap, against AlScN, AlBN, AlYN and ZnMgO films: 12% off on 13 values (mark 10%); the changes are 39% off; 7 of 8 go the right way. This missed our marks.", "The dopant's share past which rock salt is lower than wurtzite, against where it first appears in films: 33% off on 4 values (mark 25%). This missed our marks. It's 49% against 35 to 40% in AlScN, 37% against 58% in ZnMgO, and 19% against 30% in AlCrN.", "Other dopants weren't checked, nor the effects of vacancies or strain.", "VASP's r²SCAN+rVV10 differs by 1% on 7 energies (of 339 meV per formula unit on average).", "In undoped crystals, on 33 energies (of 350 meV per formula unit on average), the differences from the RPA are 3% for r²SCAN+rVV10, 5% for r²SCAN, 9% for PBEsol, 6% for LDA and 4% for HSE06.", "A doped cell's stress-free phases are searched twice, the second time harder. So a lower form may remain.", "Another quasi-random arrangement of the dopants changed 36 energies between phases by 5% on average, and 27 meV per formula unit at most."], "energy_over_the_wurtzite_phase_meV_per_formula_unit": {"layered hexagonal (held flat)": {"r²SCAN+rVV10": 95.4, "r²SCAN": 105.7, "PBEsol": 60.0, "LDA": 52.2, "HSE06": 96.8, "methods_agree_on_the_sign": "yes"}, "rock salt": {"r²SCAN+rVV10": 143.7, "r²SCAN": 189.8, "PBEsol": 69.9, "LDA": 49.7, "HSE06": 161.7, "methods_agree_on_the_sign": "yes"}, "zinc blende": {"r²SCAN+rVV10": 123.5, "r²SCAN": 121.6, "PBEsol": 115.9, "LDA": 120.5, "HSE06": 127.5, "methods_agree_on_the_sign": "yes"}}, "lowest_of_these": {"r²SCAN+rVV10": "wurtzite", "r²SCAN": "wurtzite", "PBEsol": "wurtzite", "LDA": "wurtzite", "HSE06": "wurtzite"}, "changes": {"from": "AlN with Sc on 25% of the cation sites, stress-free", "the layered hexagonal (held flat) phase's energy over the wurtzite phase's, in meV per formula unit": {"r²SCAN+rVV10": -16.2, "r²SCAN": -16.6, "PBEsol": -14.8, "LDA": -14.2, "HSE06": -12.9, "methods_agree_on_the_sign": "yes"}, "the rock salt phase's energy over the wurtzite phase's, in meV per formula unit": {"r²SCAN+rVV10": -14.0, "r²SCAN": -12.6, "PBEsol": -4.6, "LDA": -3.7, "HSE06": 1.4, "methods_agree_on_the_sign": "too close to tell"}, "the zinc blende phase's energy over the wurtzite phase's, in meV per formula unit": {"r²SCAN+rVV10": 23.7, "r²SCAN": 22.7, "PBEsol": 22.5, "LDA": 24.0, "HSE06": 23.8, "methods_agree_on_the_sign": "yes"}, "the wurtzite phase's gap, in eV": {"r²SCAN+rVV10": -0.3, "r²SCAN": -0.29, "PBEsol": -0.29, "LDA": -0.31, "HSE06": -0.28, "methods_agree_on_the_sign": "yes"}, "the wurtzite phase's last filled and first empty levels, in eV": {"HSE06": [0.12, -0.16]}}, "phases": {"wurtzite": {"search": "PET-MAD relaxed 51 starts, of which 51 kept this phase, and r²SCAN+rVV10 refined 2.", "r²SCAN+rVV10": {"a_A": 3.308, "c_A": 5.005, "c_over_a": 1.513, "mean_u": 0.3991, "least_and_most_buckling_of_a_column_A": [0.3, 0.63], "volume_per_cation_site_A3": 23.72, "by_element": {"Al": {"coordination": 4.0, "bond_A": 1.91, "bader_charge_e": 2.49}, "Lu": {"coordination": 4.1, "bond_A": 2.162, "bader_charge_e": 1.93}, "Sc": {"coordination": 4.0, "bond_A": 2.088, "bader_charge_e": 1.88}, "N": {"coordination": 3.7, "bond_A": 1.959, "bader_charge_e": -2.27}}}, "r²SCAN": {"a_A": 3.31, "c_A": 5.027}, "PBEsol": {"a_A": 3.315, "c_A": 4.982}, "LDA": {"a_A": 3.292, "c_A": 4.924}, "gap_eV": {"r²SCAN+rVV10": 3.63, "r²SCAN": 3.68, "PBEsol": 3.14, "LDA": 3.09, "HSE06": 4.53}}, "layered hexagonal (held flat)": {"r²SCAN+rVV10": {"a_A": 3.469, "c_A": 4.346, "c_over_a": 1.253, "mean_u": 0.5, "least_and_most_buckling_of_a_column_A": [0.0, 0.0], "volume_per_cation_site_A3": 22.64, "by_element": {"Al": {"coordination": 4.5, "bond_A": 1.982, "bader_charge_e": 2.5}, "Lu": {"coordination": 4.9, "bond_A": 2.187, "bader_charge_e": 1.92}, "Sc": {"coordination": 4.8, "bond_A": 2.121, "bader_charge_e": 1.88}, "N": {"coordination": 4.4, "bond_A": 2.03, "bader_charge_e": -2.28}}}, "r²SCAN": {"a_A": 3.474, "c_A": 4.354}, "PBEsol": {"a_A": 3.474, "c_A": 4.332}, "LDA": {"a_A": 3.447, "c_A": 4.29}, "gap_eV": {"r²SCAN+rVV10": 1.86, "r²SCAN": 1.89, "PBEsol": 1.46, "LDA": 1.39, "HSE06": 2.7}, "last_filled_and_first_empty_levels'_shifts_from_the_wurtzite_phase_eV": {"HSE06": [1.29, -0.54]}}, "rock salt": {"search": "PET-MAD relaxed 51 starts, of which 51 kept this phase, and r²SCAN+rVV10 refined 2.", "r²SCAN+rVV10": {"a_A": 4.275, "volume_per_cation_site_A3": 19.54, "by_element": {"Al": {"coordination": 5.7, "bond_A": 2.078, "bader_charge_e": 2.52}, "Sc": {"coordination": 5.9, "bond_A": 2.181, "bader_charge_e": 1.89}, "Lu": {"coordination": 5.9, "bond_A": 2.23, "bader_charge_e": 1.93}, "N": {"coordination": 5.7, "bond_A": 2.116, "bader_charge_e": -2.29}}}, "r²SCAN": {"a_A": 4.283}, "PBEsol": {"a_A": 4.272}, "LDA": {"a_A": 4.236}, "gap_eV": {"r²SCAN+rVV10": 1.25, "r²SCAN": 1.3, "PBEsol": 0.77, "LDA": 0.67, "HSE06": 2.08}, "last_filled_and_first_empty_levels'_shifts_from_the_wurtzite_phase_eV": {"HSE06": [1.24, -1.2]}}, "zinc blende": {"search": "PET-MAD relaxed 51 starts, of which 51 kept this phase, and r²SCAN+rVV10 refined 2.", "r²SCAN+rVV10": {"a_A": 4.578, "volume_per_cation_site_A3": 23.99, "by_element": {"Al": {"coordination": 4.0, "bond_A": 1.917, "bader_charge_e": 2.48}, "Sc": {"coordination": 4.0, "bond_A": 2.077, "bader_charge_e": 1.86}, "Lu": {"coordination": 4.0, "bond_A": 2.154, "bader_charge_e": 1.9}, "N": {"coordination": 3.8, "bond_A": 1.965, "bader_charge_e": -2.25}}}, "r²SCAN": {"a_A": 4.586}, "PBEsol": {"a_A": 4.579}, "LDA": {"a_A": 4.541}, "gap_eV": {"r²SCAN+rVV10": 3.07, "r²SCAN": 3.11, "PBEsol": 2.64, "LDA": 2.63, "HSE06": 3.85}, "last_filled_and_first_empty_levels'_shifts_from_the_wurtzite_phase_eV": {"HSE06": [-0.09, -0.77]}}}, "r²SCAN+rVV10_structure_of_the_wurtzite_phase": {"cell_A": [[9.924, 0.0, 0.0], [0.0, 11.46, 0.0], [0.0, 0.0, 10.011]], "fractional_positions": {"Al": "0.0006 0.0028 0.0034; 0.1630 0.2471 0.0138; 0.9933 0.1584 0.2496; 0.1666 0.4120 0.2479; 0.9894 0.0018 0.5031; 0.9966 0.1556 0.7572; 0.0012 0.4905 0.0092; 0.1573 0.9236 0.2585; 0.0030 0.5081 0.5035; 0.1574 0.7570 0.5131; 0.9900 0.6714 0.7600; 0.1585 0.9208 0.7484; 0.3410 0.1671 0.2615; 0.5049 0.4061 0.2626; 0.5135 0.2431 0.5042; 0.3344 0.4969 0.0178; 0.4990 0.7572 0.9993; 0.5090 0.9232 0.2577; 0.5048 0.7545 0.5049; 0.5030 0.9154 0.7478; 0.8409 0.2425 0.0037; 0.6670 0.1623 0.2562; 0.6715 0.0030 0.5060; 0.8302 0.2362 0.5034; 0.6758 0.1578 0.7504; 0.8321 0.7594 0.0026; 0.8309 0.9297 0.2525; 0.6654 0.5008 0.5070; 0.6701 0.6814 0.7597; 0.8388 0.9180 0.7558", "Lu": "0.1591 0.2474 0.4844; 0.1688 0.4172 0.7571; 0.0031 0.6707 0.2364; 0.8390 0.4090 0.7321; 0.6683 0.5010 0.9852; 0.8258 0.7533 0.4978", "Sc": "0.1631 0.7541 0.9790; 0.3266 0.9977 0.0099; 0.5001 0.2491 0.9971; 0.3362 0.9879 0.4830; 0.3317 0.1564 0.7413; 0.4992 0.4155 0.7326; 0.3335 0.6816 0.2425; 0.3357 0.5091 0.4756; 0.3399 0.6741 0.7399; 0.6701 0.9974 0.9914; 0.8329 0.4050 0.2554; 0.6577 0.6694 0.2385", "N": "0.9996 0.0013 0.1934; 0.1668 0.2428 0.2121; 0.9787 0.1553 0.4355; 0.1536 0.4290 0.4386; 0.9967 0.9981 0.6939; 0.1499 0.2370 0.6989; 0.0023 0.1644 0.9514; 0.1701 0.4150 0.9759; 0.0071 0.4862 0.1954; 0.1721 0.7752 0.1833; 0.0121 0.6655 0.4516; 0.1415 0.9135 0.4471; 0.0045 0.5214 0.6913; 0.1490 0.7580 0.7118; 0.9817 0.6554 0.9579; 0.1534 0.9291 0.9358; 0.3332 0.0022 0.2284; 0.5030 0.2459 0.2088; 0.3538 0.1674 0.4528; 0.5167 0.4050 0.4571; 0.3321 0.9795 0.6946; 0.5176 0.2360 0.6954; 0.3195 0.1694 0.9527; 0.4791 0.4185 0.9402; 0.3391 0.4892 0.2159; 0.4979 0.7729 0.1866; 0.3298 0.6967 0.4610; 0.5250 0.9106 0.4458; 0.3357 0.5071 0.6784; 0.5191 0.7598 0.6929; 0.3456 0.6584 0.9600; 0.4933 0.9109 0.9359; 0.6646 0.0052 0.2000; 0.8312 0.2315 0.1938; 0.6688 0.1631 0.4468; 0.8338 0.4139 0.4739; 0.6701 0.9956 0.7024; 0.8371 0.2219 0.6892; 0.6821 0.1714 0.9383; 0.8538 0.4011 0.9534; 0.6564 0.4892 0.2002; 0.8251 0.7714 0.1966; 0.6441 0.6543 0.4447; 0.8298 0.9342 0.4417; 0.6656 0.5215 0.7055; 0.8335 0.7564 0.7140; 0.6665 0.6896 0.9528; 0.8504 0.9155 0.9446"}}, "run_times": ["one phase's search with PET-MAD, and its r²SCAN+rVV10 relaxations in our DFT code, 6 runs (96 atoms): 147 to 771 s each on 8 vCPUs (AMD EPYC, Intel Xeon).", "one route's r²SCAN+rVV10 relaxations and elastic bands in our DFT code, with starts and steps from PET-MAD (96 atoms): 1,320 s on 8 vCPUs (Intel Xeon).", "r²SCAN+rVV10 single points in our DFT code, with a search for lower electronic states and Bader charges (96 atoms): 884 s on 8 vCPUs (Intel Xeon).", "the phases, bands and saddle relaxed again in r²SCAN, in our DFT code, with steps from PET-MAD (96 atoms): 953 s on 8 vCPUs (Intel Xeon).", "r²SCAN single points in our DFT code, with a search for lower electronic states (96 atoms): 497 s on 8 vCPUs (Intel Xeon).", "the phases, bands and saddle relaxed again in PBEsol, in our DFT code, with steps from PET-MAD (96 atoms): 533 s on 8 vCPUs (Intel Xeon).", "PBEsol single points in our DFT code, with a search for lower electronic states (96 atoms): 77 s on 8 vCPUs (AMD EPYC).", "the phases, bands and saddle relaxed again in LDA, in our DFT code, with steps from PET-MAD (96 atoms): 813 s on 8 vCPUs (Intel Xeon).", "LDA single points in our DFT code, with a search for lower electronic states (96 atoms): 263 s on 8 vCPUs (Intel Xeon).", "HSE06 single points in our DFT code, with a search for lower electronic states (96 atoms): 1,363 s on 16 vCPUs (AMD EPYC 9R45)."]}